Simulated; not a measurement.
{"formula": "CaYCo2Si4", "space_group": "Amm2", "property": "electric field gradients and quadrupole couplings", "method": {"name": "r²SCAN", "program": "dft", "known_error": "In our tests on 74 crystals, 83 quadrupole couplings of various elements lay typically 10% from the measured ones, and within 25% four times in five, though small ones can be far off."}, "notes": ["The gradients are for atoms at rest. Vzz is the tensor's principal value of largest size. A coupling is the size of eQVzz/h, for the isotope's tabulated quadrupole moment Q (Stone, IAEA, INDC(NDS)-0833, 2021). A site's number counts its element's sites in the structure's order.", "The remaining notes are on the crystal's structure and ground state.", "r²SCAN puts the magnetic metals Cr, Fe and Co too low in energy beside many of their compounds, so one that has been made can seem unstable, most of all where that element is among its competing phases."], "caution": "Some of these results are doubtful; see the notes after them.", "values": {"sites": {"Ca": {"Vzz_1e21_V_per_m2": 1.5, "asymmetry": 0.27, "isotope": "43Ca", "quadrupole_coupling_size_MHz": 1.48, "highest_NQR_line_MHz": 0.314}, "Y": {"Vzz_1e21_V_per_m2": 3.68, "asymmetry": 0.33}, "Co1": {"Vzz_1e21_V_per_m2": 1.18, "asymmetry": 0.98, "isotope": "59Co", "quadrupole_coupling_size_MHz": 12.0, "highest_NQR_line_MHz": 2.31}, "Co2": {"Vzz_1e21_V_per_m2": -0.8, "asymmetry": 0.24, "Vzz_axis": "along c (towards a neighbouring Si)", "isotope": "59Co", "quadrupole_coupling_size_MHz": 8.1, "highest_NQR_line_MHz": 1.73}, "Si1": {"Vzz_1e21_V_per_m2": -2.14, "asymmetry": 0.67}, "Si2": {"Vzz_1e21_V_per_m2": 2.06, "asymmetry": 0.99}, "Si3": {"Vzz_1e21_V_per_m2": 2.51, "asymmetry": 0.68}, "Si4": {"Vzz_1e21_V_per_m2": -2.05, "asymmetry": 0.95}}}, "structure": {"cell": {"a": 3.925, "b": 4.087, "c": 16.314}, "sites": [["Ca", "2a", 0, 0, 0], ["Y", "2b", 0.5, 0, 0.2165], ["Co", "2a", 0, 0, 0.7857], ["Co", "2b", 0.5, 0, 0.4262], ["Si", "2a", 0, 0, 0.3552], ["Si", "2a", 0, 0, 0.6512], ["Si", "2b", 0.5, 0, 0.5644], ["Si", "2b", 0.5, 0, 0.8559]], "relaxed_in": "r²SCAN", "starting_structure": "a calculated one from the Open Quantum Materials Database"}, "ground_state": {"method": "r²SCAN", "program": "dft", "energy_above_hull_meV_per_atom": 50, "magnetic_order": "none"}, "notes_on_the_results": {"notes": ["At Co1, a coarser mesh of k-points changes the gradient by 5%.", "By Löwdin's projections, Co1's d orbitals hold 8.07 electrons, and dxy + dx²−y² − (dxz + dyz)/2 − dz² is +0.01, with z along the axis of Vzz; Co2's d orbitals hold 8.08 electrons, and dxy + dx²−y² − (dxz + dyz)/2 − dz² is +0.06, with z along the axis of Vzz. These counts move charge from anions to cations, so they compare only between sites with like neighbours, and to about 0.03 electron. A positive imbalance makes Vzz more positive, but uneven p orbitals, which aren't counted, often outweigh it.", "At Ca, Y, Si1, Si2, Si3 and Si4, a coarser mesh of k-points may change the gradient by up to a quarter, or by 0.04 × 10²¹ V/m² where it is small.", "Where the asymmetry is near 1, Vzz's sign and axis say little."]}, "run_times": {"this_property": ["r²SCAN single point with electric field gradients, 2 runs (8 atoms): 23 s (1,440 k-points) and 31 s (3,072 k-points) on 16 vCPUs (AMD EPYC).", "r²SCAN single point (8 atoms, 672 k-points): 43 s on 4 vCPUs (AMD EPYC).", "Together these used 17 vCPU-minutes."]}}